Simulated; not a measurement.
{"formula": "La8MgAg2", "space_group": "C2/m", "property": "plasma frequency and Fermi velocity", "method": {"name": "r²SCAN", "program": "The DFT code and BoltzTraP2 26.3.1", "known_error": "In our tests on 28 metals, its plasma frequencies missed the measured ones by 13% in the median and were mostly too high, most of all in the magnets Fe and FeSn, at 1.7 and 2.6 times the measured."}, "notes": ["BoltzTraP2 interpolated the bands from 1313 irreducible k-points. The sums over the Fermi surface are at 300 K, without spin–orbit coupling. The plasma frequency is Drude's, unscreened. All electrons are taken to have one mean free path λ, which isn't calculated. Correlations that make electrons heavier are left out."], "structure": {"cell": {"a": 16.883, "b": 5.598, "c": 8.898, "beta": 120.88}, "sites": [["La", "4i", 0.0985, 0, 0.4606], ["La", "4i", 0.1842, 0, 0.9602], ["La", "4i", 0.3536, 0, 0.787], ["La", "4i", 0.4286, 0, 0.2705], ["Mg", "2a", 0, 0, 0], ["Ag", "4i", 0.2715, 0, 0.3732]], "relaxed_in": "r²SCAN", "starting_structure": "a calculated one from the Alexandria database"}, "values": {"plasma_frequency_eV": 2.49, "rms_fermi_velocity_1e5_m_per_s": 2.77, "resistivity_times_mean_free_path_1e-16_ohm_m2": 23.7, "lowest_plasma_frequency_eV": 2.21, "highest_plasma_frequency_eV": 2.66, "resistivity_times_mean_free_path_along_best_axis_1e-16_ohm_m2": 21.2, "resistivity_times_mean_free_path_along_worst_axis_1e-16_ohm_m2": 28.2}, "ground_state": {"method": "r²SCAN", "program": "dft", "energy_above_hull_meV_per_atom": 28, "magnetic_order": "none"}, "notes_on_the_results": {"notes": ["The plasma frequency is 2.66 eV along b, 2.59 at 5° from the normal to the bc plane and 2.21 at 5° from c, with a root mean square of 2.49. On their own k-mesh, these sums have 1.02 states per eV and atom at the Fermi level.", "The resistivity times λ is 21.2 × 10⁻¹⁶ Ω m² along b, 22.9 at 8° from the normal to the bc plane and 28.2 at 8° from c, with a harmonic mean of 23.7."]}, "run_times": {"this_property": ["r²SCAN single point with band energies, 7 runs (11 atoms, 120 k-points): from 17 s (bands at 72 k-points) to 81 s (bands at 1,313 k-points) on 16 vCPUs (AMD EPYC), summing to 5.2 min.", "BoltzTraP2, band interpolation and Boltzmann transport, 4 runs (11 atoms): from 3 s (8 bands, 72 irreducible k-points) to 7 s (9 bands, 1,313 irreducible k-points) on 4 vCPUs (Intel Xeon), summing to 16 s.", "Together these used 84 vCPU-minutes."]}}